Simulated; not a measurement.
{"formula": "Ti5VCo4", "space_group": "P4/mmm", "property": "optical response and colour of a metal", "method": {"name": "r²SCAN", "program": "dft", "known_error": "In our tests on 21 metals, its reflectance near 633 nm missed the measured one by 4 percentage points in the median, but by 19 to 28 in copper, TiN and AuAl₂, and in an earlier test by 38 in VN."}, "notes": ["The spectrum is that of independent particles, without local fields or spin–orbit coupling. The free electrons' damping isn't calculated, but taken as 0.1 eV. The transitions between bands are smeared by 0.1 eV, and their lifetimes, which would smooth peaks and dips, are left out.", "A reflectance is a flat surface's at normal incidence, and the colour is that of its mirror reflection in daylight. They and ε are means over polarisations. The film is free-standing and has that mean ε, and the sunlight is AM1.5G. The sphere is far smaller than the wavelength, and a value for a range is a mean over photon energy. The dip is the lowest clear local minimum from 390 to 750 nm, and its place is only rough.", "These are the figures of the magnetic order that is given, and can change much with that order. The plasma energy and colour can be far off if the moments are false.", "The lowest plasmon is taken as the first energy at which ε₁ rises through zero with an ε₂ under 2, or under 5 if that zero is sharp. The strongest peak of energy loss can lie far higher. Over 8 eV ε₁ often grazes zero, so the plasmon can be many eV wide, and another zero could have counted. Its energy hasn't been tested against measurement.", "The remaining notes are on the crystal's structure and ground state.", "r²SCAN puts the magnetic metals Cr, Fe and Co too low in energy beside many of their compounds, so one that has been made can seem unstable, most of all where that element is among its competing phases.", "r²SCAN can give a metal moments that are too large, or that the real one lacks, and can choose the wrong order."], "values": {"unscreened_plasma_energy_of_free_electrons_eV": 3.38, "least_unscreened_plasma_energy_over_polarisations_eV": 2.28, "polarisation_of_plasmon_and_onset": "across c", "lowest_plasmon_eV": 15.8, "interband_onset_eV": null, "reflectance_percent": {"450 nm": 54, "550 nm": 50, "633 nm": 49, "650 nm": 49}, "permittivity_at_633_nm": {"ε1": 10, "ε2": 21}, "dip_in_reflectance": {"wavelength_nm": 630, "reflectance_percent": 49}, "interband_ε2": {"0.5 eV": 67, "0.75 eV": 38, "1 eV": 21, "1.25 eV": 20, "1.5 eV": 21, "2 eV": 20, "3 eV": 27, "5 eV": 8.7}, "colour_CIELAB": {"L*": 76, "a*": 1, "b*": -3, "C*": 4}, "sunlight_absorbed_by_an_opaque_piece_percent": 46, "daylight_through_a_10_nm_film_percent": 20, "width_of_hyperbolic_range_eV": 0.0, "absorption_of_a_small_sphere_in_water_um2_per_um3": {"400 to 700 nm": 8.7, "700 to 1350 nm": 5.3}, "mean_interband_ε2_from_800_to_2500_nm": 30}, "structure": {"cell": {"a": 3.003, "c": 15.202}, "sites": [["Ti", "1a", 0, 0, 0], ["Ti", "2g", 0, 0, 0.1959], ["Ti", "2g", 0, 0, 0.3925], ["V", "1d", 0.5, 0.5, 0.5], ["Co", "2h", 0.5, 0.5, 0.098], ["Co", "2h", 0.5, 0.5, 0.291]], "relaxed_in": "r²SCAN", "starting_structure": "a calculated one from the Alexandria database"}, "ground_state": {"method": "r²SCAN", "program": "dft", "energy_above_hull_meV_per_atom": 18, "magnetic_order": "ferrimagnetic"}, "notes_on_the_results": {"notes": ["The free electrons' plasma energy is 3.38 eV (3.8 across c and 2.3 along c). The plasmon is given for light polarised across c, where the crystal conducts best. That polarisation's ε₁ first rises through zero at 1.02 eV, but with an ε₂ of 21 that is too damped to count as a plasmon. The lowest zero that is sharp, or has little loss, is the plasmon at 15.80 eV.", "Up to 8 eV, the mean ε₂ of the transitions between bands has a local peak of 27 at 3.0 eV. For light polarised across c, the ε₂ of the transitions between bands is already over 1 at 0.3 eV, the lowest energy that is looked at, so no onset is given. A clear window, in which it stays under 1 just above the plasmon, is looked for only where the plasmon lies under 5 eV.", "The absorption of a small sphere of it in water has no strong, clear peak between 0.5 and 5 eV, but rises to 55 μm² per μm³ by 5 eV. The sphere's plasmon needs ε₁ near −3.5 and a small ε₂.", "From 1.02 eV to 1.08 eV, ε₁ is negative for one polarisation and positive for another. But to count as hyperbolic it has to be larger in size than ε₂ in both, and no such range is 0.05 eV wide. Within that stretch it comes nearest at 1.05 eV, where ε is 1.6 + 21i across c and −2.1 + 21i along c."]}, "run_times": {"this_property": ["r²SCAN single point with independent-particle optics (10 atoms, 676 k-points, 338-point k-mesh for the optics, 168 bands, k·p interpolation between the k-points, spin-polarised): 71 s on 16 vCPUs (AMD EPYC)."]}}